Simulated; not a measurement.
{"film": "amorphous In–Ga–Zn oxide (In:Ga:Zn = 3:1:1)", "defect": "an oxygen vacancy", "method": "Plane-wave PAW DFT in VASP 6.6.1, with the potentials In_d, Ga_d_GW, Zn, O and H, at 450 eV, in a periodic amorphous cell of about 72 metal atoms, made self-consistent at the one k-point (¼, ¼, ¼). Each run begins with a rough one in PBEsol, which in a charged cell gives a BRMIX warning, as it starts from neutral atoms. Every run is a single point at a structure that r²SCAN relaxed in our DFT code, in a cell that a learned potential had quenched. A defect's structure is a minimum from a search about one site. It needn't be the lowest there, nor its charge the stable one. The cell has one defect for about 100 O, and a uniform background cancels any charge. Its O are matched to the perfect film's by the least movement, which also names any vacant site, and a distance from the defect is from the nearest of that site and its H. r²SCAN and LAK are meta-GGAs, and HSE06 is a screened hybrid. A quadrupole coupling, as NMR sees it, is C_Q = eQV_zz/h, where V_zz is the largest principal value in size of the electric field gradient at the nucleus, with the atoms at rest and no spin. η is that tensor's asymmetry, from 0 to 1, and near 1 the sign of C_Q means little. Q is 2.85783 for ²H, −25.58 for ¹⁷O, 772 for ¹¹⁵In, 107 for ⁷¹Ga and 122 for ⁶⁷Zn, in mb (Pyykkö, Mol. Phys. 116, 1328, 2018), the last good to 8%. The cores are frozen, so their polarisation is left out. The atoms described are any H, any hydroxyl's O, the nearest metal to any H on metal and, where electrons are trapped, the nearby metal or pair of metals whose spheres gain most s electrons in r²SCAN. Beside an H, those must also match the metals that hold the electrons in our DFT code. If that leaves no O or no metal, the most changed one is added, which is that within 4 Å whose 1s level the defect moves most, up or down. In, Ga and Zn count as bonded to O within 2.65, 2.35 and 2.5 Å, and to H within 2.45, 2.2 and 2.25, and H to O within 1.3.", "film's_making": "The film is modelled by 8 cubic, periodic and stoichiometric cells of 168 atoms, with no surface and no hydrogen of their own. A learned potential cooled each from a melt, at 10 K/ps from 1,900 to 700 K, at no pressure. r²SCAN relaxed the cells to zero pressure, though a cube keeps a shear stress of about 1 GPa, and aged them: it put a vacancy (neutral, and +2) or a proton at each O, or a hydride beside each metal atom, relaxed, undid that and relaxed again, and kept any form that was over 0.04 eV lower with no O–O or metal–metal bond. A wider search can still find lower ones. A sputtered or ALD film isn't made so, and its structure may differ.", "known_errors": "Against PySCF's r²SCAN with all electrons in 11 small molecules, the gradients at In, Ga and Zn were on average 10 to 12% too small with the usual potentials, and 2 to 4% with semicore ones, which free the next s and p shells. With either they were about 4% too small at O, and 3% too large at H. In four cells of amorphous InGaZnO₄, semicore potentials raised In's by 10%, Ga's by 9% and Zn's by 4%. No value here is corrected for that. In five defects' cells with the usual potentials, a cutoff of 600 eV or four k-points moved an element's in r²SCAN by under 1% on average. No larger cell was tried, and no second code has repeated a film.", "lab_check": "Against seven measured couplings of Zn, Ga and O in crystalline oxides and hydroxides, r²SCAN's median miss was 20%, which misses our bar of 15%, LAK's 20% and HSE06's 18%. r²SCAN's were 20 to 26% too small at three Ga, 43% at the one Zn, and up to 17% too large at three O. With semicore potentials, which we tried afterwards, its median miss was 18%. We found none at In or H, or in a film.", "series": "Quadrupole couplings: oxygen vacancies in amorphous In–Ga–Zn oxide (In:Ga:Zn = 3:1:1)", "cell": {"name": "cell 2, site 160", "atoms_with_no_defect": "In42 Ga14 Zn14 O98", "side_Å": 12.91, "film's_density_g/cm³": 6.27}, "charge": "0", "metals_about_the_vacant_site_in_the_perfect_film": "In3", "atoms_within_4_Å_of_the_defect_or_described_below,_by_their_numbers_in_this_cell,_xyz_in_Å": "the vacant site: 0.00 0.00 0.00; In 31: -0.44 -1.73 -0.69; In 2: -0.81 0.46 1.67; In 14: 1.97 0.13 -0.37; O 137: 1.53 -1.81 -1.52; O 113: 0.59 -0.93 2.60; O 116: -1.99 2.02 0.61; O 90: 1.51 0.98 -2.37; O 111: -0.83 -1.12 -2.69; O 112: -2.25 -2.53 -0.01; O 145: 3.15 -0.11 1.42; O 100: 0.86 3.31 0.49; O 155: -3.05 0.28 -1.68; Ga 53: -1.75 0.40 -3.04; O 82: -2.16 -0.82 2.73; O 92: -0.51 1.90 3.22; In 11: 1.20 -0.85 -3.51; O 88: 3.24 2.07 -0.26", "nuclei": [{"nucleus": "¹⁷O of atom 113", "is": "the most changed O within 4 Å", "neighbours_(and_how_many_O_each_metal_has)": "In at 2.08 Å (6 O), In at 2.17 Å (5 O), In at 2.18 Å (4 O)", "from_the_defect_Å": 2.82, "in_the_perfect_film": "In at 2.06 Å (6 O), In at 2.15 Å (5 O), In at 2.19 Å (5 O)", "moved_from_there_Å": 0.08, "in_the_perfect_film_in_r²SCAN": {"C_Q_MHz": 5.33, "η": 0.8}, "C_Q_MHz": {"r²SCAN": 5.28, "LAK": 4.95, "HSE06": 5.47}, "η": {"r²SCAN": 0.6, "LAK": 0.66, "HSE06": 0.63}}, {"nucleus": "¹¹⁵In of atom 31", "is": "a metal with a share of the trapped electrons", "neighbours": "O at 2.10, 2.13, 2.14 and 2.22 Å; nearest metal In at 3.05 Å", "from_the_defect_Å": 1.91, "in_the_perfect_film": "O at 2.07, 2.07, 2.10, 2.11 and 2.16 Å; nearest metal In at 3.21 Å", "moved_from_there_Å": 0.19, "s_electrons_gained_in_r²SCAN": 0.07, "in_the_perfect_film_in_r²SCAN": {"C_Q_MHz": 302, "η": 0.35}, "C_Q_MHz": {"r²SCAN": 265, "LAK": 267, "HSE06": 281}, "η": {"r²SCAN": 0.48, "LAK": 0.41, "HSE06": 0.47}}, {"nucleus": "¹¹⁵In of atom 2", "is": "a metal with a share of the trapped electrons", "neighbours": "O at 2.13, 2.14, 2.18 and 2.22 Å; nearest metal In at 3.24 Å", "from_the_defect_Å": 1.91, "in_the_perfect_film": "O at 2.07, 2.10, 2.12, 2.19 and 2.22 Å; nearest metal Ga at 3.40 Å", "moved_from_there_Å": 0.16, "s_electrons_gained_in_r²SCAN": 0.06, "in_the_perfect_film_in_r²SCAN": {"C_Q_MHz": 199, "η": 0.59}, "C_Q_MHz": {"r²SCAN": 165, "LAK": 166, "HSE06": 176}, "η": {"r²SCAN": 0.56, "LAK": 0.47, "HSE06": 0.56}}], "other_atoms_within_4_Å": {"columns": "the atom (and its neighbours), its distance from the defect in Å, C_Q in MHz in the perfect film in r²SCAN, the same here in r²SCAN, LAK and HSE06, and η here in r²SCAN", "rows": ["In 14 (5 O, was 6 O) 2.01 -208 -134 135 -143 0.95", "O 137 (In4) 2.82 3.19 -3.18 -3.00 -3.18 0.88", "O 116 (In3Ga) 2.89 1.97 2.43 2.27 2.53 0.58", "O 90 (In4) 2.98 1.65 0.92 0.87 0.99 0.45", "O 111 (In3Ga) 3.03 -3.19 -2.69 -2.59 -2.78 0.55", "O 112 (In2GaZn) 3.39 2.94 2.90 2.70 2.95 0.70", "O 145 (In2GaZn) 3.46 2.56 3.02 2.77 3.14 0.60", "O 100 (In2Ga) 3.46 4.17 3.97 3.70 4.18 0.75", "O 155 (In2Ga2) 3.49 4.43 4.21 4.00 4.33 0.58", "Ga 53 (4 O) 3.53 -20.5 -20.8 -21.0 -21.7 0.33", "O 82 (In3Ga) 3.58 2.71 2.52 2.44 2.58 0.61", "O 92 (In2Ga) 3.77 5.46 5.33 5.03 5.57 0.60", "In 11 (6 O) 3.81 -128 -140 -138 -148 0.26", "O 88 (In2GaZn) 3.86 2.93 2.95 2.80 3.08 0.51"]}, "run_times": ["r²SCAN ground state, with core levels and field gradients, in VASP, 2 runs (167 to 168 atoms): 664 to 733 s each on 16 vCPUs (AMD EPYC).", "LAK ground state, with core levels and field gradients, in VASP (167 atoms): 774 s on 16 vCPUs (Intel Xeon).", "HSE06 ground state, with core levels and field gradients, in VASP (167 atoms): 3,575 s on 16 vCPUs (AMD EPYC)."]}